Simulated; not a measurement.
{"formula": "ZnNiVO4", "space_group": "Imma", "property": "band gap", "method": {"name": "HSE06, without phonons or spin–orbit coupling", "program": "dft", "known_error": "In our tests on 44 magnetic insulators of 3d metals, HSE06 missed the measured gap, mostly an edge of absorption, by 0.7 eV on average, and was usually too wide."}, "notes": ["The least direct gap is taken within one spin.", "Excitations within a partly filled d shell can absorb light far below this gap.", "Coordinates of k are in the reciprocal axes of the conventional cell.", "The remaining notes are on the crystal's structure and ground state.", "r²SCAN+U can choose the wrong magnetic order, or give one to a crystal that really has none."], "structure": {"cell": {"a": 5.912, "b": 5.967, "c": 8.238}, "sites": [["Zn", "4e", 0, 0.25, 0.6306], ["Ni", "4c", 0.25, 0.25, 0.25], ["V", "4a", 0, 0, 0], ["O", "8h", 0, 0.0138, 0.2269], ["O", "8i", 0.2223, 0.25, 0.9986]], "relaxed_in": "r²SCAN+U (U = 2.4 eV on Ni and 1 eV on V)", "starting_structure": "a calculated one from the Alexandria database"}, "values": {"band_gap_eV": 2.63, "gap_type": "indirect", "valence_top_at": "zone-boundary point k = (0, 0, 1)", "conduction_bottom_at": "Γ", "least_direct_gap_eV": 2.72, "least_direct_gap_at": "Γ", "sizes_of_the_largest_moments_within_atomic_spheres_μB": {"Ni": 1.69, "V": 0.82}}, "ground_state": {"method": "r²SCAN+U", "program": "dft", "energy_above_hull_meV_per_atom": 0, "band_gap_eV": 1.15, "magnetic_order": "ferromagnetic"}, "notes_on_the_results": {"notes": ["Both edges belong to the majority spin."]}, "run_times": {"this_property": ["HSE06 single point with band energies (14 atoms, 48 k-points, bands at 7 k-points, spin-polarised): 39 s on 16 vCPUs (AMD EPYC)."]}}